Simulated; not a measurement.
{"material": "amorphous Si₆₄Al₁₈Mg₁₁La₇ oxynitride with 25% N", "family": "silicate glasses and oxynitrides", "design": {"base": "Si", "second": "Mg", "second_percent": 11, "third": "La", "third_percent": 7, "fourth": "Al", "fourth_percent": 18, "nitrogen": 25}, "nominal_atomic_percent": {"Al": 7.01, "La": 2.72, "Mg": 4.28, "N": 15.27, "O": 45.8, "Si": 24.91}, "method": "One cell of this glass, which learned potentials quenched from the melt and DFT then relaxed. One cell's values scatter about the glass's. Springs kept the hot anions from pairing. So fast a quench leaves more disorder than a real glass has, and the composition may really crystallise or unmix. VASP then calculated the cells in r²SCAN+rVV10 at one k-point, without spin. A cell counts as relaxed if no force is over 0.15 eV/Å. A learned potential proposes how the ions follow a strain or a field, and directions in which it slides are pinned. That can leave one cell's modulus a fifth too high. The moduli are Voigt's averages, an upper bound. Neighbours are counted within 1.32 times the cation's usual distance to its three nearest anions, and their means are over the cations. The mean bond length averages each kind of bond's median. The formation energy is from the elements' crystals and molecules, whose runs had their own cutoff and k-meshes, with no correction. The electrons' responses are plain r²SCAN's. The spectrum is of independent electrons on a finer mesh, with the empty bands raised by HSE06's shift. Tauc's line is fitted where α is 30,000 to 200,000 per cm, and no gap is given where it ends well below the cells' lowest transitions. The index is at 633 nm, from ε∞ in a finite field, with that spectrum's dispersion.", "check_against_measurements": {"summary": "Against measurements on dense films and bulk glasses of oxides and oxynitrides, this method's mean error, and its root-mean-square error in a change, were: density 1% low and 5% (45 cases); Young's modulus 18% low and 21% (29 cases); index 1% high and 3% (34 cases); dielectric constant κ 3% low and 37% (76 cases); Tauc gap 13% low and 23% (31 cases, and 1 with no value). Over amorphous materials of all sorts, they were 1% high and 2% for 50 bond lengths, and 1% high and 13% for 53 coordination numbers. No formation energy or thermal conductivity was compared.", "properties": {"density": {"bar": "met", "least_change_taken_as_resolved": "12%"}, "Young's modulus": {"bar": "missed, with an error in a change of 21% (23% among films), against a bar of 11% and 64% for predicting no change", "least_change_taken_as_resolved": "26%"}, "refractive index": {"bar": "missed, with an error in a change of 4.1% among films, against a bar of 3.5% and 19% for predicting no change", "least_change_taken_as_resolved": "7%"}, "dielectric constant κ": {"bar": "missed, with an error in a change of 37% (45% among films), against a bar of 15% and 90% for predicting no change", "least_change_taken_as_resolved": "45%"}, "Tauc gap": {"bar": "missed, with an error in a change of 23%, against a bar of 9% and 39% for predicting no change", "least_change_taken_as_resolved": "26%"}, "mean bond length": {"bar": "missed, with an error in a change of 2.7% among films, against a bar of 2% and 22% for predicting no change", "least_change_taken_as_resolved": "4%"}, "mean coordination number": {"bar": "missed, with an error in a change of 13% (15% among films), against a bar of 10% and 69% for predicting no change", "least_change_taken_as_resolved": "17%"}}}, "atoms_in_the_cell": {"Al": 7, "La": 3, "Mg": 4, "N": 16, "O": 47, "Si": 26}, "density_g_per_cm3": 3.149, "youngs_modulus_gpa": 110.374, "mean_coordination": 4.375, "mean_bond_length_angstrom": 1.86, "formation_energy_ev_per_atom": -2.56, "bulk_modulus_gpa": 71.854, "shear_modulus_gpa": 44.363, "failures": [], "structure_from_the_learned_potential": {"cubic_cell_side_angstrom": 10.856, "positions_angstrom": {"Al": [[6.804, 10.701, 9.194], [1.009, 4.432, 9.055], [1.996, 1.441, 3.437], [2.884, 4.588, 5.384], [3.978, 10.17, 4.867], [3.012, 7.162, 4.537], [8.99, 4.674, 2.887]], "La": [[0.236, 10.172, 4.647], [7.731, 7.499, 5.737], [7.065, 1.325, 2.978]], "Mg": [[4.835, 4.349, 10.385], [1.113, 1.69, 7.226], [5.183, 7.851, 9.921], [1.99, 3.502, 1.054]], "N": [[2.502, 0.775, 8.468], [4.178, 2.681, 9.388], [9.023, 8.938, 1.243], [8.378, 9.788, 9.367], [9.526, 3.351, 4.113], [4.168, 8.485, 3.949], [8.703, 7.381, 7.768], [1.091, 4.48, 5.191], [0.265, 5.69, 7.974], [3.153, 6.263, 6.153], [6.719, 10.475, 0.206], [3.857, 3.121, 6.188], [6.865, 8.139, 2.997], [10.652, 8.325, 8.988], [3.755, 9.697, 6.619], [7.464, 5.412, 3.888]], "O": [[4.1, 6.302, 10.343], [3.891, 4.061, 1.344], [1.245, 7.571, 4.216], [4.796, 8.714, 1.049], [10.092, 6.261, 5.512], [9.917, 1.327, 8.283], [2.014, 3.53, 7.922], [6.414, 2.502, 1.104], [9.228, 9.984, 6.925], [5.789, 3.27, 4.307], [2.77, 6.347, 1.746], [1.854, 4.941, 10.523], [5.343, 10.489, 2.479], [2.015, 1.699, 0.17], [8.059, 6.143, 1.586], [5.451, 9.611, 8.809], [6.351, 9.14, 6.273], [10.257, 1.105, 0.153], [2.384, 8.958, 8.708], [5.829, 5.666, 5.959], [3.458, 2.377, 3.651], [5.127, 0.788, 4.874], [2.464, 10.757, 4.219], [1.146, 3.088, 2.753], [8.881, 1.45, 5.891], [9.33, 6.048, 10.056], [10.408, 5.736, 2.91], [4.457, 4.85, 8.108], [1.639, 7.527, 10.69], [7.242, 0.883, 7.869], [10.032, 3.695, 6.75], [0.808, 1.808, 4.879], [3.541, 5.366, 3.86], [7.119, 7.597, 10.52], [5.4, 6.063, 2.15], [1.119, 10.455, 6.696], [9.534, 8.086, 3.862], [8.263, 2.492, 10.014], [5.081, 7.406, 7.805], [10.792, 3.298, 9.759], [6.989, 4.784, 10.576], [8.458, 10.38, 3.557], [8.7, 3.618, 1.517], [4.079, 0.293, 10.848], [1.137, 10.041, 10.785], [0.957, 0.489, 2.27], [7.575, 3.765, 6.052]], "Si": [[6.572, 4.523, 5.038], [1.198, 8.772, 9.792], [3.682, 3.359, 7.905], [9.243, 8.939, 8.25], [7.914, 6.186, 10.802], [2.622, 6.325, 0.123], [5.178, 10.337, 0.8], [0.039, 5.089, 6.402], [4.536, 6.071, 7.014], [7.592, 3.31, 0.395], [7.961, 9.239, 0.046], [4.508, 2.293, 4.867], [9.999, 6.741, 8.679], [8.984, 3.069, 5.681], [3.248, 1.341, 9.841], [2.469, 10.189, 7.618], [0.846, 0.571, 0.667], [10.667, 6.816, 4.043], [8.72, 0.665, 7.319], [5.134, 9.041, 7.297], [3.934, 5.342, 2.286], [6.869, 6.443, 2.686], [9.81, 2.066, 9.782], [5.236, 8.776, 2.723], [0.39, 3.283, 4.18], [8.484, 8.951, 2.776]]}}, "structure_relaxed_by_dft": {"cubic_cell_side_angstrom": 10.831, "positions_angstrom": {"Al": [[6.769, 10.701, 9.172], [1.005, 4.408, 9.038], [1.992, 1.435, 3.429], [2.882, 4.584, 5.385], [3.977, 10.145, 4.854], [3.011, 7.158, 4.556], [8.975, 4.676, 2.86]], "La": [[0.23, 10.148, 4.625], [7.707, 7.501, 5.715], [7.078, 1.353, 3.004]], "Mg": [[4.817, 4.369, 10.328], [1.121, 1.679, 7.189], [5.161, 7.85, 9.9], [2.008, 3.485, 1.055]], "N": [[2.495, 0.76, 8.455], [4.169, 2.669, 9.379], [9.023, 8.888, 1.213], [8.342, 9.772, 9.318], [9.499, 3.352, 4.097], [4.178, 8.457, 3.956], [8.683, 7.354, 7.74], [1.093, 4.481, 5.172], [0.279, 5.679, 7.957], [3.145, 6.257, 6.164], [6.71, 10.457, 0.202], [3.852, 3.119, 6.179], [6.87, 8.124, 2.992], [10.618, 8.313, 8.961], [3.73, 9.653, 6.599], [7.45, 5.403, 3.883]], "O": [[4.078, 6.309, 10.324], [3.901, 4.053, 1.334], [1.248, 7.564, 4.23], [4.795, 8.697, 1.051], [10.059, 6.248, 5.496], [9.878, 1.302, 8.248], [2.014, 3.52, 7.901], [6.393, 2.482, 1.117], [9.189, 9.947, 6.87], [5.782, 3.267, 4.305], [2.753, 6.319, 1.756], [1.856, 4.914, 10.5], [5.354, 10.464, 2.494], [1.998, 1.693, 0.173], [8.048, 6.113, 1.58], [5.415, 9.607, 8.793], [6.342, 9.149, 6.258], [10.217, 1.081, 0.136], [2.381, 8.918, 8.701], [5.814, 5.659, 5.957], [3.452, 2.375, 3.64], [5.12, 0.784, 4.876], [2.465, 10.728, 4.202], [1.148, 3.075, 2.743], [8.85, 1.446, 5.856], [9.314, 6.024, 10.03], [10.392, 5.735, 2.89], [4.464, 4.837, 8.112], [1.591, 7.489, 10.678], [7.199, 0.888, 7.829], [10.019, 3.68, 6.738], [0.813, 1.811, 4.878], [3.556, 5.352, 3.869], [7.094, 7.578, 10.485], [5.386, 6.075, 2.144], [1.106, 10.416, 6.682], [9.524, 8.082, 3.85], [8.223, 2.477, 9.977], [5.096, 7.396, 7.798], [10.754, 3.279, 9.723], [6.963, 4.77, 10.551], [8.456, 10.372, 3.513], [8.678, 3.595, 1.51], [4.06, 0.302, 0.032], [1.142, 10.012, 10.769], [0.932, 0.489, 2.275], [7.562, 3.768, 6.054]], "Si": [[6.56, 4.521, 5.035], [1.182, 8.744, 9.776], [3.682, 3.341, 7.895], [9.212, 8.915, 8.212], [7.896, 6.172, 10.771], [2.599, 6.309, 0.132], [5.18, 10.329, 0.817], [0.05, 5.082, 6.388], [4.529, 6.061, 7.019], [7.561, 3.294, 0.391], [7.952, 9.226, 0.029], [4.498, 2.288, 4.86], [9.978, 6.721, 8.654], [8.967, 3.068, 5.667], [3.241, 1.33, 9.829], [2.455, 10.15, 7.606], [0.833, 0.565, 0.668], [10.649, 6.808, 4.033], [8.678, 0.652, 7.279], [5.121, 9.029, 7.28], [3.934, 5.327, 2.293], [6.861, 6.432, 2.678], [9.771, 2.048, 9.741], [5.235, 8.749, 2.725], [0.389, 3.283, 4.168], [8.48, 8.931, 2.746]]}}, "run_times": ["melt and quench on the learned potential PET-MAD-S 1.6 (with VASP's single points, to correct its pressure), 6 runs (100 to 103 atoms): 4,773 to 7,863 s each on 4 vCPUs (AMD EPYC).", "r²SCAN+rVV10 relaxation in VASP, 6 runs (100 to 103 atoms): 232 to 613 s each on 16 vCPUs (AMD EPYC, Intel Xeon).", "r²SCAN response to a field in VASP, 4 runs (100 to 103 atoms): 1,435 to 3,998 s each on 16 vCPUs (AMD EPYC).", "r²SCAN+rVV10 force constants in VASP, 4 runs (100 to 103 atoms): 608 to 722 s each on 16 vCPUs (AMD EPYC).", "r²SCAN+rVV10 elastic constants in VASP, 6 runs (100 to 103 atoms): 733 to 987 s each on 16 vCPUs (AMD EPYC, Intel Xeon).", "HSE06 levels in VASP, 4 runs (100 to 103 atoms): 152 to 198 s each on 16 vCPUs (AMD EPYC).", "r²SCAN optical spectrum in VASP, 4 runs (100 to 103 atoms): 351 to 801 s each on 16 vCPUs (AMD EPYC, Intel Xeon)."]}